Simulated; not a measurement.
{"formula": "CdSnAsP", "space_group": "I2_12_12_1", "property": "point defect", "of": {"defect": "P on As's site"}, "method": {"name": "r²SCAN+rVV10 supercell at one k-point, searched from several starting structures in PBEsol, corrected for its size, and set against HSE06's band edges", "program": "VASP 6.6.1, with our DFT code for the band edges and the permittivity, and pydefect 0.10.1 for the correction", "known_error": "This sort of defect wasn't checked systematically, but donors' levels deeper than 0.1 eV were 0.4 eV from measured ones on average, and anion vacancies' 0.6 eV; formation energies were 0.5 eV off for Schottky and Frenkel pairs, nearly all in halides, and a like calculation of neutral oxygen vacancies was 0.8 eV off."}, "notes": ["An electron that might trap itself beside it wasn't sought. Only the nearest neighbours are listed, so longer bonds may be left out."], "caution": "Some of these results are doubtful; see the notes after them.", "values": {"host_band_gap_eV": 0.75, "stable_charges": [0], "transition_levels": [], "formation_energy_with_fermi_level_at_valence_band_top_eV": {"0": 0.01}, "formation_energy_with_fermi_level_in_mid_gap_eV": 0.01, "growth_for_these_energies": {"favours_the_defect": "most", "chemical_potentials_from_elements_at_0_K_eV": {"P": -0.06, "As": -0.09}, "in_equilibrium_with": ["solid CdSnP₂ from the Materials Project"]}}, "structure": {"cell": {"a": 5.967, "b": 6.04, "c": 11.78}, "sites": [["Cd", "4c", 0, 0.25, 0.1157], ["Sn", "4c", 0, 0.25, 0.6237], ["As", "4a", 0.2479, 0, 0.25], ["P", "4b", 0.25, 0.5122, 0]], "relaxed_in": "r²SCAN+rVV10", "starting_structure": "a calculated one, made by putting other elements into a structure from the Materials Project or the Crystallography Open Database and relaxing it with the learned potential PET-OMat"}, "ground_state": {"method": "r²SCAN+rVV10", "program": "our DFT code", "energy_above_hull_meV_per_atom": 4, "magnetic_order": "none"}, "notes_on_the_results": {"notes": ["Charges from +2 to −2 were calculated, in a supercell of 48 atoms whose images lie 11.2 Å apart. There, at one mean-value k-point, away from Γ, VASP relaxed 15 defect structures with PBEsol, and then, with r²SCAN+rVV10, the best at each charge that the defect held. A relaxation stops, often at its first step in the second functional, once it is predicted to gain under 4 meV more in the first or 8 meV in the second, and that gain is counted. One that runs out of steps may have up to 50 meV left. The size correction (after Kumagai and Oba) uses a static permittivity of 13.5 to 14.3 by axis, from our DFT code's perturbation theory with r²SCAN. That functional gives this crystal a direct gap of only 0.42 eV, so the permittivity is a rough one, from a coarse k-mesh that avoids the points of high symmetry.", "Aligned by the mean electrostatic potential, HSE06's valence-band top lies 0.19 eV below r²SCAN+rVV10's, and its conduction-band bottom 0.17 eV above r²SCAN+rVV10's, whose gap is 0.39 eV with the supercell's settings. These values leave out spin–orbit coupling, which narrows the ground state's gap by 0.04 eV. Unless it is said below, a deep level stays put while those edges move, so its depth changes by that edge's shift.", "The defect is neutral at every Fermi level, with no level in the gap.", "At a charge of 0, it has 2 Sn at 2.53 Å and 2 Cd at 2.57 Å, where As had 2 Sn at 2.60 Å and 2 Cd at 2.64 Å.", "These energies put the crystal 4 meV per atom above its competing phases of other formulas, which is within the functional's error, so it is taken as level with them, which narrows the chemical potentials' range or fixes them.", "With the Fermi level at the valence-band top, the formation energy is 1.03 eV at a charge of +2. By these runs that charge is never stable, and in a larger cell the defect may not keep it.", "Another form of this crystal is 2 meV per atom lower, so this one may be unstable to a distortion that this supercell can't hold.", "The remaining notes are on the crystal's structure and ground state.", "In r²SCAN+rVV10, a gap as narrow as this crystal's is often half the real one, or less."]}, "run_times": {"this_property": ["Our DFT code, r²SCAN single point, 2 runs (8 atoms): 11 s (48 k-points) and 15 s (200 k-points) on 4 vCPUs (AMD EPYC).", "Our DFT code, r²SCAN single point with band energies (8 atoms, 135 k-points, bands at 115 k-points): 12 s on 16 vCPUs (AMD EPYC).", "Our DFT code, r²SCAN single point with band energies, 2 runs (8 atoms, bands at 4 k-points): 9 s (5×5×5 k-mesh) and 16 s (135 k-points) on 4 vCPUs (AMD EPYC).", "Our DFT code, HSE06 single point (8 atoms, 75 k-points): 52 s on 16 vCPUs (AMD EPYC).", "Our DFT code, r²SCAN DFPT permittivity and Born charges with their ground state (8 atoms, 48 k-points): 4.8 min on 4 vCPUs (AMD EPYC).", "Our DFT code, r²SCAN DFPT Γ-point phonons with their ground state (8 atoms, 48 k-points): 12 min on 16 vCPUs (AMD EPYC).", "pydefect, finite-size charge corrections, 14 runs: 2 s each on 4 vCPUs (AMD EPYC), summing to 28 s.", "Its runs, timed or not, include those on the perfect crystal, and any on an element, but not those behind its hull of competing phases."]}}